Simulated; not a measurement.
{"formula": "CsDySiS4", "space_group": "P2_12_12_1", "property": "second-order optical susceptibility", "method": {"name": "r²SCAN perturbation theory to third order, for the electrons at low frequency with the ions held, on the structure from r²SCAN+rVV10", "program": "Our DFT code, with our own scripts for the figures over directions", "known_error": "In our tests on 17 crystals with gaps over 1.5 eV in r²SCAN, a main entry was typically 15% from the one measured with infrared light and at worst 3 times it, in NaNO₂, and small entries were far rougher."}, "notes": ["The response has local fields but no excitons, and keeps r²SCAN's own gap, which is about 3.4 eV on its k-mesh, though a mesh can miss the band edges.", "d is half of χ⁽²⁾, in Voigt's notation with x, y and z along a, b and c. Symmetry, and Kleinman's at low frequency, gives the entries that aren't listed, and all change sign in the inverted crystal.", "A powder's d is Kurtz and Perry's root mean square over orientations, which ignores phase matching. The largest d is a size, without its sign.", "The tests that give the known error had no compound of Dy.", "The remaining notes are on the crystal's structure and ground state.", "Dy is calculated as trivalent, with its 4f electrons held in the core, so their moment and levels are left out. Its PAW file is pslibrary's, regenerated with an added f projector that was set by agreement with VASP.", "The gap in r²SCAN+rVV10 is usually too narrow, but the 4f levels that are left out, above all Pr's and Tb's, can really lie inside a wide gap, and make the real one narrower still."], "values": {"powder_d_pm_per_V": 0.6, "largest_d_with_pump_and_harmonic_polarised_alike_pm_per_V": 0.82, "light_polarised_for_that_d": "at θ = 55° from z and φ = 45° from x", "d_pm_per_V": {"d14": -0.71}, "refractive_indices_for_light_polarised": {"along a": 2.161, "along b": 2.12, "along c": 1.953}, "miller_ratio_pm_per_V": 0.016}, "structure": {"cell": {"a": 6.3, "b": 6.656, "c": 17.561}, "sites": [["Cs", "4a", -0.0009, 0.0102, 0.0313], ["Dy", "4a", 0.2074, 0.5178, 0.7281], ["Si", "4a", 0.21, 0.0201, 0.3332], ["S", "4a", 0.0556, 0.5155, 0.0949], ["S", "4a", 0.0657, 0.7471, 0.8539], ["S", "4a", 0.1036, 0.2458, 0.8449], ["S", "4a", 0.109, 0.0742, 0.22]], "relaxed_in": "r²SCAN+rVV10", "starting_structure": "a measured one from the Crystallography Open Database"}, "ground_state": {"method": "r²SCAN+rVV10", "program": "our DFT code", "energy_above_hull_meV_per_atom": 0, "magnetic_order_without_4f_moments": "none"}, "notes_on_the_results": {"notes": ["Miller's ratio is the powder's d over the cube of the mean linear susceptibility. The run bounds its own numerical error at 0.02 pm/V in an entry of d.", "The remaining notes are on the crystal's structure and ground state.", "An estimate puts this formula's other structure higher. It rests on a stored DFT result in our DFT code's r²SCAN, shifted by a fit to the scale of our DFT code's r²SCAN+rVV10. Only the shift depends on a structure that a learned potential relaxed."]}, "run_times": {"this_property": ["Our DFT code, r²SCAN DFPT Raman tensors and χ⁽²⁾ with their ground state (28 atoms, 9 k-points, 72-point k-mesh for the field's response in a reduced basis): 37 min on 16 vCPUs (AMD EPYC)."]}}